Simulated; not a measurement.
{"formula": "SmNpN2Te", "space_group": "P2_1/m", "property": "refractive index and optical absorption", "method": {"name": "r²SCAN by independent particles, moved to HSE06's gap, without excitons, local fields, phonons or spin–orbit coupling", "program": "our DFT code"}, "notes": ["The remaining notes are on the crystal's structure and ground state.", "Sm is calculated as trivalent, with its 4f electrons held in the core, so their moment and levels are left out. Its PAW file is pslibrary's, regenerated with an added f projector that was set by agreement with VASP.", "Sm's empty 4f level may really lie below the conduction band, and narrow the gap.", "A partly filled 5f shell has several states in r²SCAN, and a calculation can end in one that is up to 0.1 eV per atom above the lowest, with another gap and another ranking of the magnetic orders.", "The ground state's moments on neptunium are the spins alone, without the orbital moments that spin–orbit coupling brings. The real moments on neptunium, and their order, may be quite different, or they may vanish.", "r²SCAN puts the filled 5f levels of neptunium too high and the empty ones too low, so the real gap may be much wider than r²SCAN's.", "The ground state's values with spin–orbit coupling are our DFT code's without it, plus the changes that VASP finds in r²SCAN, since our DFT code can't add it with our PAW files that hold 4f electrons in the core.", "r²SCAN can choose the wrong magnetic order, or give one to a crystal that really has none."], "caution": "Some of these results are doubtful; see the notes after them.", "values": {"refractive_index_at_589_nm": null, "onset_of_direct_absorption_at_1_per_μm_eV": null}, "structure": {"cell": {"a": 6.887, "b": 4.095, "c": 7.871, "beta": 106.84}, "sites": [["Sm", "2e", 0.1808, 0.25, 0.4257], ["Np", "2e", 0.1476, 0.25, 0.9017], ["N", "2e", 0.9852, 0.25, 0.108], ["N", "2e", 0.9938, 0.25, 0.6429], ["Te", "2e", 0.5454, 0.25, 0.2494]], "relaxed_in": "r²SCAN", "starting_structure": "a calculated one from the Alexandria database"}, "ground_state": {"method": "r²SCAN", "program": "our DFT code", "energy_above_hull_meV_per_atom": 0, "magnetic_order_without_4f_moments": "ferromagnetic", "kind_of_order_is_decided_in_this_method": false}, "notes_on_the_results": {"notes": ["The unshifted direct gap is under 0.15 eV. The dipoles grow as one over that gap, and a shift doesn't shrink them, so the absorption near the edge can be far too high. So none of the figures in these notes is given as a value.", "Optical spectrum by independent particles, in our DFT code with r²SCAN, without excitons, local fields, phonons or spin–orbit coupling. Every transition is moved up by 0.74 eV, which makes the least direct gap 0.86 eV, as in HSE06. The band gap in HSE06 is 0.81 eV, and without phonons nothing is absorbed between the two.", "The transition across r²SCAN's least direct gap, at Γ, is weak: its Kane energy 2|p|²/m is 0.05 eV, as a mean over polarisations. The first one at that point whose mean Kane energy is 1 eV or more lies 1.92 eV higher.", "Averaged over polarisations, absorption reaches 1 per μm (10⁴ cm⁻¹) at 0.87 eV, which is 0.06 eV above the band gap of 0.81 eV, and 10 per μm at 1.35 eV. At 589 nm (2.10 eV) it is 13 per μm.", "Some polarisation reaches 1 per μm at 0.86 eV, and at 1.12 eV all of them do, a spread of 0.26 eV. The first polarisation lies at 19° from a and the last perpendicular to the ab plane, 71° apart.", "Up to 8 eV, the mean ε₂, smoothed by 0.1 eV, has peaks of 5.7 at 1.5 eV, 7.9 at 3.9 eV, 8.5 at 5.2 eV and 7.9 at 6.3 eV.", "With the ions held, the mean permittivity is 10.78 in the static limit, for a long-wave index of 3.28 and a birefringence of 0.304. At 589 nm the mean refractive index is 3.01 (2.96 nearly perpendicular to the bc plane, 2.94 along b and 3.15 at 3° from c), with a birefringence of 0.206. That photon's energy lies above the direct gap, so the index there is the real part of a complex one, and can change fast with the wavelength. The mean index rises by 0.2121 from 656 to 486 nm, for an Abbe number of 9.5, which doesn't count, since the crystal absorbs at or near those wavelengths.", "Sunlight (AM1.5G) offers 54.0 mA/cm² above the band gap of 0.81 eV, of which a film 500 nm thick on a mirror, with no reflection at its front, absorbs 51.9 by direct transitions. With only the radiative loss of a perfect absorber with that gap, the film's efficiency would be 25.0%.", "The shift exceeds the gap that it corrects, so the strength of the absorption near the edge is uncertain. In a magnet one shift for all transitions is crude, and those within an ion's own shell, which colour many such crystals, are missing. With Np, spin–orbit coupling could lower the edge by anything from almost nothing to about 1.2 eV, and no value from this spectrum is corrected for that. If p, d or f levels of Np and Te form a band edge, spin–orbit coupling mixes them, which can brighten a weak or forbidden transition, though not one that parity forbids, and can shrink the spread between polarisations. The 4f electrons of Sm are held in the core, so every transition from or to them is missing. r²SCAN misplaces the f levels of Np, so the transitions from or to them are unreliable.", "The remaining notes are on the crystal's structure and ground state.", "The magnetic order is undecided, since the lowest states are too close to rank with confidence.", "The gap depends on the order: in r²SCAN and on the same k-points, another state, with opposed spins and no net moment, has a gap that is 0.13 eV wider."], "on_the_method": {"known_error": "Our tests don't cover a spectrum that fails its checks."}}, "run_times": {"this_property": ["Our DFT code, HSE06 single point with band energies, 5 runs (10 atoms, 45 k-points, spin-polarised): from 3.1 min (bands at 7 k-points) to 48 min (bands at 10 k-points) on 16 vCPUs, summing to 84 min.", "Our DFT code, PBEsol+U single point, 2 runs (10 atoms, 12 k-points, spin-polarised): 22 to 32 s each on 4 vCPUs (Intel Xeon).", "Our DFT code, PBEsol+U search for the lowest filling of the orbitals (10 atoms, 12 k-points, spin-polarised, light settings): 4.3 min on 4 vCPUs (Intel Xeon).", "Our DFT code, r²SCAN single point with independent-particle optics, 2 runs (10 atoms, 200 k-points, spin-polarised): 27 s (1 k-point for the optics, 47 empty bands) and 3.9 min (75 empty bands, k·p interpolation between the k-points) on 16 vCPUs (AMD EPYC).", "Together these used 24 vCPU-hours."]}}